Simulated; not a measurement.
{"formula": "AuO", "space_group": "I4_1/a", "property": "Bader charges", "method": {"name": "r²SCAN, with Bader's analysis of the density", "program": "our DFT code", "known_error": "In our tests on over 100 crystals, our DFT code's and VASP's mean charges of an element differed by 0.01 e in the median, and by about 0.3 e at most, in perchlorates, where our DFT code's match a calculation with all the electrons."}, "notes": ["Sites are numbered by element in the order of the structure's list, and are given only where an element's atoms differ by 0.05 e or more.", "A Bader charge is not an oxidation state: in a salt it's usually smaller, and in an alloy it also counts how the atoms share the space.", "Our own script averages the atoms' charges, and gives any maximum of the density on a bond between two like atoms of a non-metal or metalloid to those atoms.", "The values leave out spin–orbit coupling."], "caution": "The crystal's structure or ground state is in some doubt; see the notes after the results.", "structure": {"origin_choice": 2, "cell": {"a": 6.821, "c": 9.818}, "sites": [["Au", "8c", 0, 0, 0], ["Au", "8d", 0, 0, 0.5], ["O", "16f", 0.1115, 0.0032, 0.1907]], "relaxed_in": "r²SCAN", "starting_structure": "a guess, made by putting other elements into another crystal's structure, and relaxing or resizing it with learned potentials"}, "values": {"mean_charges_e": {"Au": 0.86, "O": -0.86}, "charges_of_unlike_sites_e": {"Au1": 1.17, "Au2": 0.54}, "mean_basin_volumes_Å3": {"Au": 18.5, "O": 10.0}}, "ground_state": {"method": "r²SCAN", "program": "our DFT code", "energy_above_hull_meV_per_atom": 39, "magnetic_order": "none"}, "notes_on_the_results": {"notes": ["The remaining notes are on the crystal's structure and ground state.", "Another structure of this formula, one from OQMD in space group C2/c, lies 35 meV per atom below the crystal.", "In our tests on compounds of Rh, Ir, Pd, Pt or Au with oxygen or a halogen, so narrow a gap in r²SCAN was typically 45 to 65% narrower than HSE06's, which may itself be too wide."]}, "run_times": {"this_property": ["Our DFT code, r²SCAN single point with Bader charges (16 atoms, 200 k-points): 41 s on 4 vCPUs (Intel Xeon)."]}}